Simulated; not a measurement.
{"formula": "AgPd5Se8", "space_group": "F-43m", "property": "Bader charges", "method": {"name": "r²SCAN, with Bader's analysis of the density", "program": "our DFT code", "known_error": "In our tests on over 100 crystals, our DFT code's and VASP's mean charges of an element differed by 0.01 e in the median, and by about 0.3 e at most, in perchlorates, where our DFT code's match a calculation with all the electrons."}, "notes": ["Sites are numbered by element in the order of the structure's list, and are given only where an element's atoms differ by 0.05 e or more.", "A Bader charge is not an oxidation state: in a salt it's usually smaller, and in an alloy it also counts how the atoms share the space.", "Our own script averages the atoms' charges, and gives any maximum of the density on a bond between two like atoms of a non-metal or metalloid to those atoms.", "Electrons between the atoms, as in an electride, count as an atom's unless the density has a maximum there."], "structure": {"cell": {"a": 10.647}, "sites": [["Ag", "4a", 0, 0, 0], ["Pd", "4c", 0.25, 0.25, 0.25], ["Pd", "16e", 0.6242, 0.6242, 0.6242], ["Se", "16e", 0.386, 0.386, 0.386], ["Se", "16e", 0.861, 0.861, 0.861]], "relaxed_in": "r²SCAN", "starting_structure": "a calculated one from the Alexandria database"}, "values": {"mean_charges_e": {"Ag": 0.31, "Pd": 0.28, "Se": -0.21}, "charges_of_unlike_sites_e": {"Pd1": 0.13, "Pd2": 0.32}, "mean_basin_volumes_Å3": {"Ag": 22.8, "Pd": 17.4, "Se": 24.0}}, "ground_state": {"method": "r²SCAN", "program": "our DFT code", "energy_above_hull_meV_per_atom": 39, "magnetic_order": "none"}, "run_times": {"this_property": ["Our DFT code, r²SCAN single point with Bader charges (14 atoms, 7×7×7 k-mesh): 54 s on 4 vCPUs (Intel Xeon)."]}}